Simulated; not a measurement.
{"material": "amorphous SiO₂/largely crystalline HfO₂ with an oxide layer of 75% Sn and 25% Sr", "family": "dipole layers between amorphous silica and largely crystalline hafnia", "design": {"dopant": "Sr", "codopant": "Sn", "share": 75}, "added_cations_1e14_per_cm2": {"Sn": 5.44, "Sr": 1.81}, "method": "Learned potentials made this structure. NEP89 quenched the two films, and PET-MAD relaxed them, and then, with every mass set to 25 u, melted the middle of the stack at 5000 K, held it at 3200 K for 4.5 ps, cooled it to 1400 K in 9 ps and then to 100 K, and relaxed it. r²SCAN at 500 eV (PAW, Γ point, dipole correction) then relaxed it for up to 12 steps, towards 0.12 eV/Å. Atoms tagged 0 stayed where the potentials put them, and those tagged 2 moved as one body. The undoped stacks' and crystalline oxides' values were calculated beforehand in the DFT code, with the same PAW files. A threshold shift is the vacuum step of a blank, which is the same stack with a layer of HfO₂, less this stack's.", "check_against_measurements": "This method missed its check: for six elements, differences between mean shifts were 0.32 V off, where 0.25 was allowed and predicting no change gives 0.44. That supports a large change's direction, and not its size. The other quantities are unchecked. No measured shift was compared for Sn. Measured with Sr alone, in other stacks: the most negative of five caps of unknown dose (Kirsch et al., Applied Physics Letters, 2008), whose shifts were 0.25 to 0.6 V in size (Sivasubramani et al., VLSI Symposium 2007).", "limits": "There is no silicon channel, gate metal or fixed charge, and the layer was put at the interface by hand. The potentials have no explicit long-range electrostatics. PET-MAD's energies favour large dipoles more than r²SCAN's do, so it probably exaggerates differences between layers. The slab's free faces can set its gap. The melt's height is fixed by an assumed volume for each oxide, which the added thickness mostly repeats.", "note": "This is one small glass. Its step scatters from glass to glass by 0.6 to 1.2 V, depending on the layer, so only the mean of many is a prediction. A state's shares are as the DFT code divides it among the atoms, and another division would give other shares.", "zero_of_the_shifts": "The blank only adds HfO₂ to HfO₂, which should shift nothing, yet its vacuum step lies 0.26 ± 0.05 V from that of the stack with no layer, for an unknown cause. So the zero of these shifts is unsure by about that much, and those from the blank were mostly more negative than the measured ones.", "threshold_shift_of_all_cells_V": {"mean": -0.288, "standard_error": 0.073, "cells": 123, "mean_from_the_stack_with_no_layer": -0.022}, "r2SCAN": {"vacuum_step_hafnia_less_silica_eV": -2.108, "slab_gap_eV": 2.973, "highest_filled_state_shares": {"Si": 0.02, "O": 0.96, "Hf": 0.0, "Sn": 0.02, "Sr": 0.0}, "lowest_empty_state_shares": {"Si": 0.02, "O": 0.6, "Hf": 0.06, "Sn": 0.31, "Sr": 0.02}, "threshold_shift_V": 0.086, "largest_force_left_eV_per_angstrom": 0.11, "dopants": {"Sn": {"effective_coordination_number": 4.93, "oxygen_bond_angstrom": 2.026, "share_of_its_oxygens_on_Si": 0.48, "share_of_its_oxygens_on_Hf": 0.44}, "Sr": {"effective_coordination_number": 5.81, "oxygen_bond_angstrom": 2.658, "share_of_its_oxygens_on_Si": 0.54, "share_of_its_oxygens_on_Hf": 0.69}}, "Si_O_Si_bridges": 40, "oxygens_on_one_Si": 16, "O_O_bonds": 0}, "structure_from_the_learned_potentials": {"cell_angstrom": [10.5, 10.5, 29.0], "elements": "Si O Si O Si O Si Si O O O Si O Si O O O Si O O O O Si O Si O O O O Si O O O O O O Si Si Si Si Si O O O O O Si O O O O O O O O O Si O O O Si Si O O O Si O Si O O Si Si O O Hf Hf O O Hf O Hf O O O O Hf Hf O Hf O Hf O O Hf O O O O O Hf O Hf O O O O Hf O O O O Hf O O Hf O O Hf Hf O O Hf O Hf Hf O Hf O O O Hf O O O Hf O O O O O O Hf Hf O O Sn Sr Sn O O O Sr O O O O O Sn Sn O O Sn O Sn O O", "tags": "0101000011111101111111011001100100101110100001111000001000010100110100101212211221211221122211122111212111112212111122111222121212212212221212221111111111111111111111", "positions_angstrom": [[3.743, 9.258, 7.148], [3.996, 2.931, 10.924], [0.996, 9.025, 6.306], [1.691, 10.332, 10.079], [5.669, 6.847, 7.314], [3.729, 0.395, 7.361], [1.188, 6.043, 5.987], [9.689, 3.949, 5.755], [3.834, 4.655, 13.622], [1.511, 8.074, 12.771], [0.477, 3.945, 12.431], [8.723, 1.184, 9.162], [1.095, 7.828, 10.178], [9.797, 5.046, 12.66], [6.398, 7.084, 8.739], [6.639, 5.866, 13.513], [6.431, 2.739, 10.922], [0.197, 6.092, 15.523], [0.076, 4.442, 9.767], [8.824, 10.282, 9.938], [8.45, 4.279, 12.088], [2.258, 5.027, 10.829], [3.985, 4.706, 6.108], [10.306, 0.737, 11.844], [1.321, 0.896, 11.265], [5.349, 4.508, 5.182], [6.988, 3.467, 7.016], [8.851, 2.466, 10.145], [9.627, 8.74, 11.891], [10.188, 5.199, 8.421], [9.614, 4.097, 7.383], [6.453, 8.282, 12.891], [8.946, 6.193, 8.705], [3.477, 3.138, 6.346], [10.216, 6.304, 11.76], [4.702, 2.614, 8.428], [7.807, 3.548, 10.751], [6.423, 6.83, 12.187], [5.125, 2.181, 10.045], [4.295, 1.884, 7.044], [1.099, 3.912, 10.895], [2.595, 9.152, 5.998], [4.532, 5.652, 7.358], [8.241, 4.316, 5.05], [0.747, 9.041, 7.917], [5.217, 0.593, 10.318], [0.402, 7.758, 11.651], [7.584, 6.887, 11.027], [9.786, 5.636, 14.195], [8.18, 1.117, 6.012], [0.695, 7.567, 5.64], [9.844, 1.242, 8.021], [0.072, 10.287, 5.818], [0.232, 5.026, 5.169], [4.208, 8.916, 11.611], [2.716, 5.594, 5.583], [6.854, 4.629, 5.864], [5.634, 1.477, 6.231], [7.288, 1.22, 8.422], [7.714, 0.136, 12.277], [9.772, 1.103, 6.37], [9.086, 10.215, 11.548], [5.046, 8.304, 6.811], [3.22, 8.6, 8.541], [7.286, 4.674, 9.714], [7.559, 6.254, 9.531], [6.85, 6.189, 6.374], [1.734, 8.955, 9.207], [0.929, 5.877, 7.598], [10.278, 2.436, 5.571], [5.032, 1.212, 14.85], [7.044, 1.832, 6.926], [9.724, 9.934, 18.332], [2.972, 2.987, 21.937], [7.893, 2.962, 19.768], [1.723, 6.479, 23.524], [5.826, 4.734, 23.948], [5.138, 6.222, 11.392], [2.901, 10.005, 19.897], [0.576, 4.73, 23.95], [1.724, 2.982, 23.524], [4.14, 1.191, 20.335], [8.221, 2.981, 21.938], [9.367, 1.209, 20.276], [3.988, 10.231, 18.09], [9.635, 8.23, 22.42], [6.973, 2.982, 23.524], [10.088, 7.423, 16.205], [3.032, 2.861, 19.749], [0.579, 8.23, 23.944], [4.386, 8.234, 22.419], [5.5, 9.983, 22.134], [3.695, 4.753, 20.224], [5.729, 4.748, 17.831], [1.833, 6.169, 15.298], [0.578, 1.232, 23.947], [8.22, 6.485, 21.937], [1.601, 8.442, 19.84], [6.735, 9.847, 18.166], [5.486, 8.266, 18.458], [3.019, 4.735, 23.896], [7.904, 6.491, 19.845], [0.249, 6.478, 22.134], [3.46, 1.349, 15.383], [5.118, 8.009, 16.39], [9.234, 6.448, 18.346], [8.101, 9.932, 19.774], [9.411, 8.188, 20.218], [0.251, 2.982, 22.133], [2.97, 9.981, 21.936], [9.319, 2.881, 18.273], [9.636, 4.73, 22.421], [1.181, 0.987, 16.867], [9.361, 4.68, 20.277], [5.585, 4.563, 14.643], [6.806, 4.999, 16.189], [8.27, 1.235, 23.895], [1.722, 9.98, 23.521], [0.118, 8.013, 18.36], [1.381, 3.327, 18.681], [6.856, 1.192, 19.82], [9.636, 1.232, 22.42], [5.828, 1.232, 23.949], [6.972, 6.483, 23.523], [0.11, 1.335, 18.534], [3.02, 8.232, 23.894], [2.815, 6.64, 19.844], [3.02, 1.234, 23.889], [4.184, 8.292, 20.207], [8.267, 4.733, 23.892], [4.386, 4.733, 22.42], [6.873, 8.254, 20.081], [8.271, 8.232, 23.896], [8.22, 9.984, 21.938], [10.368, 4.674, 18.435], [5.499, 2.982, 22.135], [2.97, 6.482, 21.937], [5.828, 8.235, 23.946], [4.231, 2.812, 18.143], [0.247, 9.981, 22.134], [3.958, 6.632, 18.227], [4.388, 1.232, 22.418], [6.974, 9.982, 23.525], [5.499, 6.484, 22.132], [4.942, 0.164, 13.605], [5.852, 10.019, 11.913], [7.445, 7.401, 15.429], [5.668, 1.212, 18.073], [6.596, 6.634, 18.188], [1.236, 6.167, 18.749], [5.628, 2.639, 14.394], [2.305, 3.539, 15.706], [0.122, 4.729, 16.439], [6.784, 4.719, 19.787], [4.259, 5.067, 16.205], [2.273, 0.662, 12.551], [6.732, 2.966, 17.991], [2.677, 10.282, 16.43], [3.318, 7.119, 16.261], [1.658, 1.048, 19.755], [1.439, 2.367, 10.612], [2.984, 9.387, 13.014], [1.99, 8.512, 17.261], [3.952, 4.719, 11.677], [3.002, 8.957, 14.955], [5.838, 0.703, 16.138]]}, "structure_after_r2SCAN": {"cell_angstrom": [10.5, 10.5, 29.0], "elements": "Si O Si O Si O Si Si O O O Si O Si O O O Si O O O O Si O Si O O O O Si O O O O O O Si Si Si Si Si O O O O O Si O O O O O O O O O Si O O O Si Si O O O Si O Si O O Si Si O O Hf Hf O O Hf O Hf O O O O Hf Hf O Hf O Hf O O Hf O O O O O Hf O Hf O O O O Hf O O O O Hf O O Hf O O Hf Hf O O Hf O Hf Hf O Hf O O O Hf O O O Hf O O O O O O Hf Hf O O Sn Sr Sn O O O Sr O O O O O Sn Sn O O Sn O Sn O O", "tags": "0101000011111101111111011001100100101110100001111000001000010100110100101212211221211221122211122111212111112212111122111222121212212212221212221111111111111111111111", "positions_angstrom": [[3.743, 9.258, 7.148], [3.871, 2.605, 10.903], [0.996, 9.025, 6.306], [1.606, 10.188, 10.152], [5.669, 6.847, 7.314], [3.729, 0.395, 7.361], [1.188, 6.043, 5.987], [9.689, 3.949, 5.755], [3.704, 4.372, 13.398], [1.383, 8.007, 12.705], [0.434, 3.829, 12.405], [8.718, 1.124, 9.143], [1.093, 7.671, 10.1], [9.711, 4.914, 12.573], [6.398, 7.084, 8.739], [6.471, 5.638, 13.466], [6.3, 2.77, 10.878], [0.103, 5.72, 15.41], [-0.004, 4.36, 9.749], [8.812, 10.191, 9.846], [8.372, 4.175, 12.009], [2.227, 4.825, 10.706], [3.985, 4.706, 6.108], [10.169, 0.574, 11.874], [1.184, 0.757, 11.301], [5.349, 4.508, 5.182], [6.988, 3.467, 7.016], [8.786, 2.356, 10.184], [9.534, 8.566, 11.706], [10.188, 5.199, 8.421], [9.614, 4.097, 7.383], [6.209, 8.068, 12.767], [8.946, 6.193, 8.705], [3.477, 3.138, 6.346], [10.203, 6.163, 11.715], [4.702, 2.614, 8.428], [7.732, 3.479, 10.664], [6.309, 6.602, 12.136], [5.086, 2.035, 9.993], [4.295, 1.884, 7.044], [1.024, 3.773, 10.835], [2.595, 9.152, 5.998], [4.532, 5.652, 7.358], [8.241, 4.316, 5.05], [0.747, 9.041, 7.917], [5.297, 0.454, 10.188], [0.344, 7.63, 11.549], [7.53, 6.703, 11.042], [9.602, 5.421, 14.119], [8.18, 1.117, 6.012], [0.695, 7.567, 5.64], [9.844, 1.242, 8.021], [0.072, 10.287, 5.818], [0.232, 5.026, 5.169], [4.004, 8.814, 11.401], [2.716, 5.594, 5.583], [6.854, 4.629, 5.864], [5.634, 1.477, 6.231], [7.288, 1.22, 8.422], [7.575, -0.102, 12.143], [9.772, 1.103, 6.37], [8.982, 10.048, 11.457], [5.046, 8.304, 6.811], [3.22, 8.6, 8.541], [7.295, 4.592, 9.583], [7.541, 6.191, 9.502], [6.85, 6.189, 6.374], [1.724, 8.867, 9.204], [0.929, 5.877, 7.598], [10.278, 2.436, 5.571], [4.854, 0.855, 14.758], [7.044, 1.832, 6.926], [9.53, 9.374, 18.188], [2.751, 2.403, 21.749], [7.719, 2.396, 19.57], [1.502, 5.895, 23.335], [5.606, 4.15, 23.759], [5.096, 5.982, 11.233], [2.711, 9.416, 19.704], [0.356, 4.146, 23.762], [1.503, 2.397, 23.335], [3.924, 0.604, 20.166], [8.001, 2.397, 21.75], [9.16, 0.666, 20.083], [3.854, 9.716, 17.917], [9.414, 7.645, 22.231], [6.753, 2.398, 23.336], [10.018, 7.008, 16.17], [2.827, 2.285, 19.572], [0.358, 7.646, 23.756], [4.165, 7.649, 22.231], [5.28, 9.399, 21.946], [3.502, 4.181, 20.027], [5.498, 4.135, 17.683], [1.7, 5.826, 15.051], [0.358, 0.648, 23.758], [8.0, 5.9, 21.749], [1.412, 7.851, 19.718], [6.581, 9.261, 17.963], [5.298, 7.704, 18.319], [2.799, 4.151, 23.708], [7.699, 5.895, 19.659], [0.028, 5.894, 21.946], [3.296, 0.954, 15.321], [5.0, 7.468, 16.234], [8.998, 5.882, 18.128], [7.914, 9.363, 19.583], [9.21, 7.592, 20.041], [0.03, 2.398, 21.945], [2.749, 9.397, 21.748], [9.114, 2.34, 18.035], [9.415, 4.146, 22.232], [0.916, 0.443, 16.653], [9.149, 4.113, 20.067], [5.417, 4.226, 14.509], [6.634, 4.446, 16.077], [8.05, 0.651, 23.707], [1.501, 9.396, 23.333], [-0.063, 7.471, 18.253], [1.113, 2.755, 18.638], [6.66, 0.611, 19.635], [9.415, 0.648, 22.232], [5.607, 0.648, 23.761], [6.751, 5.898, 23.334], [-0.088, 0.803, 18.329], [2.8, 7.648, 23.706], [2.612, 6.057, 19.658], [2.799, 0.649, 23.701], [3.994, 7.714, 20.034], [8.047, 4.149, 23.704], [4.165, 4.149, 22.232], [6.685, 7.689, 19.904], [8.05, 7.648, 23.708], [7.999, 9.399, 21.75], [10.172, 4.113, 18.2], [5.279, 2.398, 21.947], [2.75, 5.898, 21.749], [5.608, 7.65, 23.758], [4.094, 2.277, 18.029], [0.026, 9.397, 21.946], [3.728, 6.132, 18.029], [4.167, 0.648, 22.23], [6.753, 9.398, 23.336], [5.279, 5.9, 21.944], [4.753, -0.104, 13.443], [5.724, 9.771, 11.765], [7.404, 6.816, 15.606], [5.497, 0.65, 17.904], [6.355, 6.043, 18.056], [1.01, 5.605, 18.608], [5.388, 2.299, 14.298], [2.079, 3.151, 14.809], [0.056, 4.291, 16.214], [6.57, 4.125, 19.614], [4.055, 4.566, 16.002], [2.118, 0.563, 12.616], [6.565, 2.392, 17.813], [2.489, 9.847, 16.303], [3.172, 6.697, 16.085], [1.476, 0.432, 19.502], [1.28, 2.21, 10.602], [2.904, 9.249, 12.926], [1.87, 8.063, 17.153], [3.945, 4.461, 11.471], [2.956, 8.593, 14.826], [5.724, 0.267, 15.962]]}, "run_times": ["melt and quench of 2 cells with the learned potential PET-MAD, 64 runs (166 atoms): 2,169 to 5,450 s each on 4 vCPUs (AMD EPYC, Intel Xeon).", "r²SCAN relaxation, 127 runs (166 atoms): 110 to 1,096 s each on 16 vCPUs (AMD EPYC, Intel Xeon).", "HSE06 single point, 4 runs (166 atoms): 696 to 1,161 s each on 16 vCPUs (Intel Xeon)."]}